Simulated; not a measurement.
{"formula": "Pt2Cu", "space_group": "Pnma", "property": "electric field gradients and quadrupole couplings", "method": {"name": "r²SCAN", "program": "dft", "known_error": "These runs use's own PAW data, which differ from the ground state's."}, "notes": ["The gradients are for atoms at rest. Vzz is the tensor's principal value of largest size. A coupling is the size of eQVzz/h, for the isotope's tabulated quadrupole moment Q (Stone, IAEA, INDC(NDS)-0833, 2021). A site's number counts its element's sites in the structure's order.", "Spin–orbit coupling is left out, which can move the gradients at and beside Pt. In our tests it moved some heavy elements' by next to nothing, and Bi's in Bi₂Se₃ by over half."], "caution": "Some of these results are doubtful; see the notes after them.", "structure": {"cell": {"a": 7.664, "b": 2.731, "c": 8.148}, "sites": [["Pt", "4c", 0.1206, 0.25, 0.2402], ["Pt", "4c", 0.1294, 0.25, 0.5809], ["Cu", "4c", 0.1249, 0.25, 0.9168]], "relaxed_in": "r²SCAN", "starting_structure": "a calculated one from the Alexandria database"}, "values": {"sites": {"Pt1": {"Vzz_1e21_V_per_m2": -4.54, "asymmetry": 0.41, "Vzz_axis": "at 26° to its shortest bond (to Cu)"}, "Pt2": {"Vzz_1e21_V_per_m2": -3.26, "asymmetry": 0.93, "Vzz_axis": "at 31° to its shortest bond (to Cu)"}, "Cu": {"Vzz_1e21_V_per_m2": -1.53, "asymmetry": 0.55, "isotope": "63Cu", "quadrupole_coupling_size_MHz": 8.16, "highest_NQR_line_MHz": 4.28}}}, "ground_state": {"method": "r²SCAN", "program": "dft", "energy_above_hull_meV_per_atom": 27, "magnetic_order": "none"}, "notes_on_the_results": {"notes": ["At Pt1, a coarser mesh of k-points changes the gradient by 8%.", "By Löwdin's projections in the DFT code, Pt1's d orbitals hold 9.06 electrons, and dxy + dx²−y² − (dxz + dyz)/2 − dz² is −0.21, with z along the axis of Vzz; Pt2's d orbitals hold 8.98 electrons, and dxy + dx²−y² − (dxz + dyz)/2 − dz² is −0.14, with z along the axis of Vzz. These counts move charge from anions to cations, so they compare only between sites with like neighbours, and to about 0.03 electron. A positive imbalance makes Vzz more positive, but uneven p orbitals, which aren't counted, often outweigh it.", "The gradient at Pt1 and Pt2 is what is left of large parts that cancel.", "At Cu, a coarser mesh of k-points may change the gradient by up to a quarter, or by 0.04 × 10²¹ V/m² where it is small.", "We haven't compared a gradient at Pt1 and Pt2 with measurement, so the known error doesn't cover it.", "Where the asymmetry is near 1, Vzz's sign and axis say little."]}, "run_times": {"this_property": ["r²SCAN single point with electric field gradients (12 atoms, 1,080 k-points): 61 s on 4 vCPUs (Intel Xeon).", "r²SCAN single point with electric field gradients on a coarser k-mesh as a check (12 atoms, 520 k-points): 61 s on 4 vCPUs (Intel Xeon).", "r²SCAN single point (12 atoms, 520 k-points): 58 s on 4 vCPUs (AMD EPYC).", "Together these used 12 vCPU-minutes."]}}